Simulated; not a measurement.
{"formula": "Rb2CuF5", "space_group": "P4/mmm", "property": "altermagnetism and spin splitting", "method": {"name": "r²SCAN", "program": "dft", "known_error": "Its classing of a given order agreed with a second analysis for all 137 antiferromagnets in our tests, so it is as sure as the calculated order and structure."}, "notes": ["The remaining notes are on the crystal's structure and ground state.", "r²SCAN can choose the wrong magnetic order, or give one to a crystal that really has none."], "caution": "The crystal's structure or ground state is in some doubt; see the notes after the results.", "values": {"is_altermagnet": false, "largest_spin_moment_within_a_sphere_μB": 1.15}, "structure": {"cell": {"a": 6.173, "c": 3.838}, "sites": [["Rb", "2e", 0, 0.5, 0.5], ["Cu", "1a", 0, 0, 0], ["F", "1b", 0, 0, 0.5], ["F", "4j", 0.215, 0.215, 0]], "relaxed_in": "r²SCAN", "starting_structure": "a calculated one, made by putting other elements into a structure from the Materials Project or the Crystallography Open Database and relaxing it with the learned potential PET-OMat"}, "ground_state": {"method": "r²SCAN", "program": "dft", "energy_above_hull_meV_per_atom": 0, "magnetic_order": "antiferromagnetic"}, "notes_on_the_results": {"notes": ["In the calculated order, spins are opposed in all of the Cu–Cu pairs at 3.84 Å. The real crystal's pattern can be another.", "It isn't an altermagnet, since a translation takes one spin's atoms to the other's, which makes the two spins' bands the same at every k-point. None of the orders that were searched is one.", "The remaining notes are on the crystal's structure and ground state.", "Without a U, the gap in r²SCAN of a compound with moments on an open d shell can be several times too narrow."]}}